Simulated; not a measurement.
{"formula": "Sr2MgF6", "space_group": "P2_1/c", "property": "Bader charges", "method": {"name": "r²SCAN, with Bader's analysis of the density", "program": "our DFT code", "known_error": "In our tests on over 100 crystals, our DFT code's and VASP's mean charges of an element differed by 0.01 e in the median, and by about 0.3 e at most, in perchlorates, where our DFT code's match a calculation with all the electrons."}, "notes": ["A Bader charge is not an oxidation state: in a salt it's usually smaller, and in an alloy it also counts how the atoms share the space.", "Our own script averages the atoms' charges, and gives any maximum of the density on a bond between two like atoms of a non-metal or metalloid to those atoms.", "The remaining notes are on the crystal's structure and ground state.", "The gap of a halide in r²SCAN is typically 25 to 35% too narrow, by our tests."], "values": {"mean_charges_e": {"Sr": 1.73, "Mg": 1.78, "F": -0.87}, "mean_basin_volumes_Å3": {"Sr": 16.6, "Mg": 4.3, "F": 15.8}}, "structure": {"cell": {"a": 5.434, "b": 6.415, "c": 9.017, "beta": 122.34}, "sites": [["Sr", "4e", 0.2793, 0.0984, 0.7418], ["Mg", "2a", 0, 0, 0], ["F", "4e", 0.1196, 0.047, 0.2421], ["F", "4e", 0.2014, 0.7222, 0.0639], ["F", "4e", 0.3528, 0.1457, 0.0494]], "relaxed_in": "r²SCAN", "starting_structure": "a calculated one from the Alexandria database"}, "ground_state": {"method": "r²SCAN", "program": "our DFT code", "energy_above_hull_meV_per_atom": 65, "magnetic_order": "none"}, "run_times": {"this_property": ["Our DFT code, r²SCAN single point with Bader charges (18 atoms, 144 k-points): 9 s on 16 vCPUs (AMD EPYC)."]}}